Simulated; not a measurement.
{"formula": "UPt2Si2", "space_group": "C2/m", "property": "Bader charges", "method": {"name": "r²SCAN, with Bader's analysis of the density", "program": "our DFT code", "known_error": "In our tests on over 100 crystals, our DFT code's and VASP's mean charges of an element differed by 0.01 e in the median, and by about 0.3 e at most, in perchlorates, where our DFT code's match a calculation with all the electrons."}, "notes": ["A Bader charge is not an oxidation state: in a salt it's usually smaller, and in an alloy it also counts how the atoms share the space.", "Our own script averages the atoms' charges, and gives any maximum of the density on a bond between two like atoms of a non-metal or metalloid to those atoms.", "Electrons between the atoms, as in an electride, count as an atom's unless the density has a maximum there.", "The values leave out spin–orbit coupling.", "The remaining notes are on the crystal's structure and ground state.", "A partly filled 5f shell has several states in r²SCAN, and a calculation can end in one that is up to 0.1 eV per atom above the lowest, with another gap and another ranking of the magnetic orders. In our tests, r²SCAN's volumes for metals with moments on uranium ran from 4% too small to 7% too large. An order of the 5f electrons can distort a crystal far more here than it really does: in our tests it strained a cubic one by 3.5%.", "DFT can miss strong correlation in the 5f bands of uranium, so the real states at the Fermi level may be quite different.", "r²SCAN can give a metal moments that are too large, or that the real one lacks, and can choose the wrong order."], "caution": "The crystal's structure or ground state is in some doubt; see the notes after the results.", "structure": {"cell": {"a": 6.275, "b": 5.598, "c": 5.839, "beta": 121.79}, "sites": [["U", "2a", 0, 0, 0], ["Pt", "4h", 0, 0.2501, 0.5], ["Si", "4i", 0.3802, 0, 0.7632]], "relaxed_in": "r²SCAN", "starting_structure": "a calculated one from the Materials Project"}, "values": {"mean_charges_e": {"U": 1.66, "Pt": -1.24, "Si": 0.41}, "mean_basin_volumes_Å3": {"U": 20.2, "Pt": 20.5, "Si": 13.0}}, "ground_state": {"method": "r²SCAN", "program": "our DFT code", "energy_above_hull_meV_per_atom": 98, "magnetic_order": "antiferromagnetic"}, "notes_on_the_results": {"notes": ["The remaining notes are on the crystal's structure and ground state.", "The crystal's structure is within 0.1 Å of space group Fmmm.", "The crystal's relaxation began in space group I4/mmm with 5 atoms in the primitive cell, and didn't keep that symmetry.", "The crystal lies 98 meV per atom above another structure of this formula, one built by analogy with a form of LaPt₂Ge₂, in space group P2_1/c.", "Another structure of this formula, a measured one (COD 1539520) in space group P4/nmm, lies 95 meV per atom below the crystal.", "The ground state's moments on uranium are the spins alone, without the orbital moments that spin–orbit coupling brings. The real moments on uranium, and their order, may be quite different, and in many such metals they vanish.", "Spin–orbit coupling takes the ground state's density of states at the Fermi level from 0.49 to 0.61 per eV per atom."]}, "run_times": {"this_property": ["Our DFT code, r²SCAN single point with Bader charges (20 atoms, 432 k-points, spin-polarised): 8.1 min on 16 vCPUs (AMD EPYC)."]}}